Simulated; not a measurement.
{"formula": "Sr6Ag2In", "space_group": "Immm", "property": "electric field gradients and quadrupole couplings", "method": {"name": "r²SCAN", "program": "dft", "known_error": "In our tests on 74 crystals, 83 quadrupole couplings of various elements lay typically 10% from the measured ones, and within 25% four times in five, though small ones can be far off."}, "notes": ["The gradients are for atoms at rest. Vzz is the tensor's principal value of largest size. A coupling is the size of eQVzz/h, for the isotope's tabulated quadrupole moment Q (Stone, IAEA, INDC(NDS)-0833, 2021). A site's number counts its element's sites in the structure's order.", "Spin–orbit coupling is left out, which can move the gradients at and beside In. In our tests it moved some heavy elements' by next to nothing, and Bi's in Bi₂Se₃ by over half."], "caution": "Some of these results are doubtful; see the notes after them.", "structure": {"cell": {"a": 10.525, "b": 11.201, "c": 11.745}, "sites": [["Sr", "8l", 0, 0.3146, 0.2454], ["Sr", "8m", 0.1928, 0, 0.1641], ["Sr", "8n", 0.2805, 0.3225, 0], ["Ag", "4g", 0, 0.1742, 0], ["Ag", "4i", 0, 0, 0.3792], ["In", "2b", 0, 0.5, 0.5], ["In", "2d", 0.5, 0, 0.5]], "relaxed_in": "r²SCAN", "starting_structure": "a calculated one from the Alexandria database"}, "values": {"sites": {"Sr1": {"Vzz_1e21_V_per_m2": 3.85, "asymmetry": 0.74, "isotope": "87Sr", "quadrupole_coupling_size_MHz": 28.4, "highest_NQR_line_MHz": 4.51}, "Sr2": {"Vzz_1e21_V_per_m2": 2.64, "asymmetry": 0.89, "isotope": "87Sr", "quadrupole_coupling_size_MHz": 19.5, "highest_NQR_line_MHz": 3.03}, "Sr3": {"Vzz_1e21_V_per_m2": -2.0, "asymmetry": 0.73, "isotope": "87Sr", "quadrupole_coupling_size_MHz": 14.8, "highest_NQR_line_MHz": 2.35}, "Ag1": {"Vzz_1e21_V_per_m2": -4.34, "asymmetry": 0.61}, "Ag2": {"Vzz_1e21_V_per_m2": 4.26, "asymmetry": 0.13}, "In1": {"Vzz_1e21_V_per_m2": -7.3, "asymmetry": 0.75, "Vzz_axis": "along c", "isotope": "115In", "quadrupole_coupling_size_MHz": 136, "highest_NQR_line_MHz": 21.7}, "In2": {"Vzz_1e21_V_per_m2": 7.24, "asymmetry": 0.25, "Vzz_axis": "along b (towards a neighbouring Ag)", "isotope": "115In", "quadrupole_coupling_size_MHz": 135, "highest_NQR_line_MHz": 22.4}}}, "ground_state": {"method": "r²SCAN", "program": "dft", "energy_above_hull_meV_per_atom": 27, "magnetic_order": "none"}, "notes_on_the_results": {"notes": ["By Löwdin's projections, In1's p orbital along the axis of Vzz holds 0.96 electrons, and the two across it 0.87 each on average; In2's p orbital along the axis of Vzz holds 0.78 electrons, and the two across it 0.91 each on average. These counts move charge from anions to cations, so they compare only between sites with like neighbours, and to about 0.03 electron. In our tests an imbalance of under 0.2 electron followed the gradient poorly.", "At Sr1, Sr2, Sr3, Ag1 and Ag2, a coarser mesh of k-points may change the gradient by up to a quarter, or by 0.04 × 10²¹ V/m² where it is small.", "Where the asymmetry is near 1, Vzz's sign and axis say little."]}, "run_times": {"this_property": ["r²SCAN single point with electric field gradients, 2 runs (18 atoms): 22 s (5×5×5 k-mesh) and 23 s (288 k-points) on 16 vCPUs.", "r²SCAN single point (18 atoms, 5×5×5 k-mesh): 37 s on 16 vCPUs (Intel Xeon).", "Together these used 22 vCPU-minutes."]}}